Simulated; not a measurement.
{"formula": "CdSnP2", "space_group": "I-42d", "property": "quasiparticle band gap", "method": {"name": "G₀W₀ from r²SCAN, without phonons or spin–orbit coupling, but for the values that name the coupling", "program": "dft", "known_error": "In our tests on 16 semiconductors with heavy atoms, none an oxide, G₀W₀ from r²SCAN missed the measured band gap by 0.2 eV on average without spin–orbit coupling, and by 0.13 with it."}, "notes": ["For the gap with spin–orbit coupling, each band edge is moved as the coupling moves it in r²SCAN.", "The DFT code gives the quasiparticle levels, and our own scripts extrapolate them in plane waves and k-points and interpolate them onto a denser mesh of k-points."], "values": {"band_gap_eV": 1.17, "gap_type": "direct", "valence_top_at": "Γ", "conduction_bottom_at": "Γ", "least_direct_gap_eV": 1.17, "numerical_error_eV": 0.06, "quasiparticle_weight_at_valence_top": 0.75, "quasiparticle_weight_at_conduction_bottom": 0.77, "gap_between_the_same_states_in_r²SCAN_eV": 0.84, "gap_between_the_same_states_with_bare_exchange_eV": 5.9, "band_gap_with_spin_orbit_eV": 1.16, "least_direct_gap_with_spin_orbit_eV": 1.16}, "measured": ["The measured band gap is 1.17 eV, at an unstated temperature, taken here to be of the form with space group I-42d (quoted by Nakatsuka et al., ACS Applied Energy Materials, 2018).", "A measured gap includes the effects of vibrations and of spin–orbit coupling, which usually narrow it, and an optical one is lower again by the exciton's binding. Where the gap is indirect, a value that isn't said to be direct or indirect may be the lowest direct gap.", "Measured: band gap 1.17 eV.", "Measured: band gap 1.23 eV (77 K, direct, A transition, photoluminescence).", "Measured: band gap 1.17 eV (chalcopyrite, 298 K, direct).", "Measured: band gap 1.15 eV (chalcopyrite).", "Measured: band gap 1.17 eV (chalcopyrite)."], "structure": {"cell": {"a": 5.911, "c": 11.551}, "sites": [["Cd", "4a", 0, 0, 0], ["Sn", "4b", 0, 0, 0.5], ["P", "8d", 0.2571, 0.25, 0.125]], "relaxed_in": "r²SCAN+rVV10", "starting_structure": "a calculated one from the Materials Project"}, "ground_state": {"method": "r²SCAN+rVV10", "program": "dft", "energy_above_hull_meV_per_atom": 0, "band_gap_eV": 0.81, "band_gap_with_spin_orbit_eV": 0.81, "magnetic_order": "none"}, "notes_on_the_results": {"notes": ["G₀W₀ starts from r²SCAN without rVV10, whose gap on this structure is 0.84 eV.", "On 75 k-points, with the screening and the empty bands cut off at 100 eV, G₀W₀'s gap is an unconverged 1.16 eV. Extrapolating the mesh, from 32 and 75 points, changes that by +0.04 eV. Extrapolating the basis, by runs with harder PAW files and cutoffs of up to 260 eV on a coarser mesh, and by a remainder that is fitted to higher cutoffs in small cells, changes it by −0.03 eV. The numerical error is about ±0.06 eV, mostly from the basis.", "Spin–orbit coupling changes r²SCAN's gap by under 0.02 eV."]}, "run_times": {"this_property": ["G₀W₀@r²SCAN quasiparticle energies with their ground state, 5 runs (8 atoms): from 39 s (4 k-points, 502 bands, 100 eV screening cutoff) to 66 min (4 k-points, 1,973 bands, 260 eV screening cutoff) on 4 vCPUs, summing to 77 min.", "G₀W₀@r²SCAN quasiparticle energies with their ground state (8 atoms, 75 k-points, 502 bands, 100 eV screening cutoff): 4.2 min on 16 vCPUs (AMD EPYC).", "r²SCAN+rVV10 single point with band energies (8 atoms, 147 k-points, bands at 11 k-points): 18 s on 4 vCPUs (AMD EPYC).", "r²SCAN single point, 2 runs (8 atoms): 5 s (75 k-points) and 7 s (200 k-points) on 4 vCPUs (AMD EPYC).", "r²SCAN single point with band energies, 2 runs (8 atoms, 147 k-points): 8 s (bands at 3 k-points) and 15 s (bands at 70 k-points) on 4 vCPUs (AMD EPYC).", "r²SCAN+SOC single point with band energies (8 atoms, 75 k-points, with a search for the band edges): 24 s on 16 vCPUs (AMD EPYC).", "Together these used 6.4 vCPU-hours."]}}